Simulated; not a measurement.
{"formula": "Fe2Mo3O8", "space_group": "P6_3mc", "property": "relaxed structure and ground state", "method": {"name": "PBEsol", "program": "dft", "in_general": "The crystal is relaxed with density functional theory in a plane-wave PAW code, using PBEsol, a GGA functional, with spin. DFT starts from a learned potential's guess (PET-MAD or PET-OMat) where that lies near the starting structure, and from the starting structure too where the guess goes far. A few collinear magnetic orders are tried wherever a moment survives, and the relaxation keeps the starting symmetry unless such an order lowers it. All this is at 0 K, for perfectly ordered crystals, without zero-point energy, spin–orbit coupling, a Hubbard U or long-range dispersion forces.", "caveats": ["The ground state's runs didn't search the filling of the open d or f shell, so a state of lower energy, perhaps with a gap, may have been missed."]}, "caution": "Some of these results are doubtful; see the notes after them.", "structure": {"cell": {"a": 5.748, "c": 9.786}, "sites": [["Fe", "2b", "1/3", "2/3", 0], ["Fe", "2b", "1/3", "2/3", 0.4264], ["Mo", "6c", 0.1454, 0.8546, 0.6964], ["O", "2a", 0, 0, 0.0537], ["O", "2b", "1/3", "2/3", 0.801], ["O", "6c", 0.1696, 0.8304, 0.3159], ["O", "6c", 0.4898, 0.5102, 0.5766]], "relaxed_in": "PBEsol", "starting_structure": "a measured one from the Crystallography Open Database", "before_relaxation": {"space_group": "P6_3mc", "cell": {"a": 5.781, "c": 10.06}, "sites": [["Fe", "2b", "1/3", "2/3", 0], ["Fe", "2b", "1/3", "2/3", 0.4384], ["Mo", "6c", 0.146, 0.854, 0.7004], ["O", "2a", 0, 0, 0.0581], ["O", "2b", "1/3", "2/3", 0.8018], ["O", "6c", 0.1665, 0.8335, 0.3152], ["O", "6c", 0.4872, 0.5128, 0.5859]]}}, "values": {"volume_Å3_per_atom": 10.77, "density_g_per_cm3": 6.26, "formation_energy_eV_per_atom": -1.693, "band_gap_eV": 0.0, "magnetic_order": "antiferromagnetic", "net_spin_moment_μB_per_formula_unit": 0.0, "largest_atomic_spin_moment_μB": 3.23}, "measured": ["Measured at an unlisted temperature: a = 5.781 Å and c = 10.060 Å (Kanazawa and Sasaki, Acta Crystallographica C, 1986; COD 9007714). The relaxed volume is 3.8% smaller. In the measured cell, the relaxed fractional coordinates put every atom within 0.08 Å of its measured place."], "notes_on_the_results": {"notes": ["Relaxed Fe₂Mo₃O₈: space group P6_3mc, 26 atoms in the primitive cell, 10.77 Å³ per atom, 6.26 g/cm³", "Neighbours: Fe1 has 4 O (3 at 1.91 and 1 at 1.95 Å) [FeO₄ tetrahedron, angles 106 to 113°]. Fe2 has 6 O (3 at 1.96 and 3 at 2.14 Å) [FeO₆ octahedron, angles 78 to 94°]. Mo has 6 O at 1.97 to 2.13 Å and 2 Mo at 2.51 Å [MoO₆ octahedron, angles 79 to 101°]. O1 has 3 Mo at 2.01 Å. O2 has 1 Fe at 1.95 Å and 3 Mo at 2.13 Å. O3 has 1 Fe at 1.96 Å and 2 Mo at 1.97 Å. O4 has 2 Fe at 1.91 and 2.14 Å and 2 Mo at 2.09 Å. The shortest Fe–Mo distance is 3.24 Å and Fe–Fe 3.40 Å.", "DFT ends in this structure from the starting structure. From a learned potential's guess it ends with 20 of the 26 atoms over 0.15 Å from their places here, by up to 0.50 Å for O, in a cell that is strained by up to 5%, and with other spins. That is 720 meV higher for all 26 atoms together, though on another k-mesh.", "Formation energy: −1.693 eV per atom, from hcp Fe (space group P6_3/mmc, antiferromagnetic in PBEsol, unlike the real metal; PBEsol puts this form 37 meV per atom lower than bcc Fe), bcc Mo (space group Im-3m) and O₂ molecules.", "Magnetism: antiferromagnetic, with no net moment. Spins are opposed in all of the Fe1–Fe2 pairs at 3.40 Å and in none at 4.17 Å. The spins form alternating (100) layers, 1.7 to 3.3 Å apart. The moments within atomic spheres, whose radii are about 0.4 of each atom's shortest bond and so grow with it, are Fe1 ±3.19, Fe2 ±3.23, Mo ±0.06, O2 ±0.06, O3 ±0.04, O4 ±0.05 μB.", "This is the lowest state found from 17 collinear starts. On the structure relaxed from parallel spins, rougher runs with fewer k-points give the states these energies in meV per Fe, by the share of pairs that are opposed: this order (all of Fe1–Fe2 at 3.39 Å, none at 4.24 Å and all of Fe1–Fe1 at 5.94 Å), −7.6; half of Fe1–Fe2 at 3.39 Å, half at 4.24 Å and none of Fe1–Fe1 at 5.94 Å, −0.9; half of Fe1–Fe2 at 3.39 Å, half at 4.24 Å and all of Fe1–Fe1 at 5.94 Å, 0.0; parallel, 0. With each relaxed and with the full k-points, this state lies 18.5 meV per Fe below parallel spins. The list leaves out further states, from +3.3 up.", "The Fe ions lie on a symmetry axis with their d level partly filled. Uniform strains that split it led to no clearly lower state, but no run started from a Jahn–Teller distortion that alternates from ion to ion. So PBEsol could have missed a gap that needs such a distortion, or an order of the orbitals or charges.", "Band gap (PBEsol): none, or under 0.05 eV, as the valence and conduction bands touch or nearly do. The density of states at the Fermi level, averaged over about 0.1 eV, is 0.81 per eV per atom."]}, "run_times": {"this_calculation": ["PBEsol single point (26 atoms, 48 k-points, spin-polarised): 4.1 min on 4 vCPUs (Intel Xeon).", "PBEsol relaxation, 18 runs (spin-polarised): from 17 s (26 atoms, 75 k-points, 6 steps) to 1.7 min (26 atoms, 375 k-points, 2 steps) on 16 vCPUs, summing to 15 min.", "PBEsol single point, 32 runs (26 atoms): from 15 s (75 k-points, light settings) to 43 s (75 k-points, spin-polarised, light settings) on 4 vCPUs, summing to 14 min.", "PBEsol single point, 17 runs (spin-polarised): from 9 s (26 atoms, 75 k-points, light settings) to 1.9 min (52 atoms, 250 k-points) on 16 vCPUs, summing to 11 min.", "PBEsol single point with band energies (26 atoms, 405 k-points, bands at 130 k-points, spin-polarised): 53 s on 16 vCPUs (AMD EPYC).", "Together these used 8.4 vCPU-hours."]}}